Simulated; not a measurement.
{"formula": "HfZr2Pt", "space_group": "Imm2", "property": "Bader charges", "method": {"name": "r²SCAN, with Bader's analysis of the density", "program": "our DFT code", "known_error": "In our tests on over 100 crystals, our DFT code's and VASP's mean charges of an element differed by 0.01 e in the median, and by about 0.3 e at most, in perchlorates, where our DFT code's match a calculation with all the electrons."}, "notes": ["Sites are numbered by element in the order of the structure's list, and are given only where an element's atoms differ by 0.05 e or more.", "A Bader charge is not an oxidation state: in a salt it's usually smaller, and in an alloy it also counts how the atoms share the space.", "Our own script averages the atoms' charges, and gives any maximum of the density on a bond between two like atoms of a non-metal or metalloid to those atoms.", "Electrons between the atoms, as in an electride, count as an atom's unless the density has a maximum there.", "The values leave out spin–orbit coupling."], "values": {"mean_charges_e": {"Hf": 0.49, "Zr": 0.9, "Pt": -2.28}, "charges_of_unlike_sites_e": {"Zr1": 0.72, "Zr2": 1.07}, "mean_basin_volumes_Å3": {"Hf": 18.9, "Zr": 17.0, "Pt": 27.7}}, "structure": {"cell": {"a": 3.516, "b": 4.687, "c": 9.778}, "sites": [["Hf", "2a", 0, 0, 0], ["Zr", "2a", 0, 0, 0.4708], ["Zr", "2b", 0, 0.5, 0.2331], ["Pt", "2b", 0, 0.5, 0.7322]], "relaxed_in": "r²SCAN", "starting_structure": "a calculated one from the Alexandria database"}, "ground_state": {"method": "r²SCAN", "program": "our DFT code", "energy_above_hull_meV_per_atom": 125, "magnetic_order": "none"}, "run_times": {"this_property": ["Our DFT code, r²SCAN single point with Bader charges (4 atoms, 2,880 k-points): 53 s on 4 vCPUs (Intel Xeon)."]}}